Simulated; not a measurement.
{"formula": "Ag2SnTeSe2", "space_group": "Cmc2_1", "property": "point defect", "of": {"defect": "F on Se's site"}, "method": {"name": "r²SCAN+rVV10 supercell at one k-point, searched from several starting structures in PBEsol, corrected for its size, and set against HSE06's band edges", "program": "VASP 6.6.1, with our DFT code for the band edges and the permittivity, and pydefect 0.10.1 for the correction"}, "notes": ["Charges from +1 to −1 were calculated, in a supercell of 48 atoms whose images lie 10.5 Å apart. There, at one mean-value k-point, away from Γ, VASP relaxed twelve defect structures with PBEsol, and then, with r²SCAN+rVV10, the best at each charge that the defect held. A relaxation stops, often at its first step in the second functional, once it is predicted to gain under 4 meV more in the first or 8 meV in the second, and that gain is counted. One that runs out of steps may have up to 50 meV left. The size correction (after Kumagai and Oba) uses a static permittivity of 10.7 to 12.9 by axis, from our DFT code's perturbation theory with r²SCAN. That functional gives this crystal a direct gap of only 0.27 eV, so the permittivity is a rough one, from a coarse k-mesh that avoids the points of high symmetry.", "Only the nearest neighbours are listed, so longer bonds may be left out.", "The remaining notes are on the crystal's structure and ground state.", "The ground state's two gaps alone don't show whether spin–orbit coupling has inverted the bands.", "r²SCAN+rVV10 puts Cu's and Ag's filled d levels too high, so such a compound's gap is typically 0.6 to 1.1 eV too narrow, and can close."], "caution": "Some of these results are doubtful; see the notes after them.", "structure": {"cell": {"a": 12.781, "b": 7.557, "c": 7.246}, "sites": [["Ag", "8b", 0.1724, 0.1549, 0], ["Sn", "4a", 0, 0.3161, 0.4534], ["Te", "4a", 0, 0.3271, 0.8446], ["Se", "8b", 0.1682, 0.1672, 0.3611]], "relaxed_in": "r²SCAN+rVV10", "starting_structure": "a calculated one from the Alexandria database"}, "values": {"stable_charges": null, "transition_levels": null, "formation_energy_with_fermi_level_at_valence_band_top_eV": null, "formation_energy_with_fermi_level_in_mid_gap_eV": null}, "ground_state": {"method": "r²SCAN+rVV10", "program": "our DFT code", "energy_above_hull_meV_per_atom": 61, "magnetic_order": "none"}, "notes_on_the_results": {"notes": ["The band edges are HSE06's, by our DFT code, 0.7 eV apart. Aligned by the mean electrostatic potential, HSE06's valence-band top lies 0.31 eV below r²SCAN+rVV10's, and its conduction-band bottom 0.21 eV above r²SCAN+rVV10's, whose gap is 0.22 eV with the supercell's settings. These values leave out spin–orbit coupling, which narrows the ground state's gap by 0.09 eV. Unless it is said below, a deep level stays put while those edges move, so its depth changes by that edge's shift.", "The defect's levels aren't settled, since at a charge of 0 the whole cell rearranged. Started from the same rearrangement, the perfect supercell gains nothing that matters in PBEsol, so the rearrangement is the defect's own, and reaches too far for this cell.", "The study goes on without counting those runs of the defect, so none of the numbers below is settled. That leaves no calculated state at a charge of 0, though one there may be stable. It may lie far lower, so any formation energy below may be far too high, and any charge beyond those that were calculated is a guess. As the Fermi level rises through the gap, the defect's charge goes from +1 to −1. (+1/−1) isn't settled: at a charge of 0, a state that holds its electron may be missing. Whatever that state's energy, the charges +1 and −1 cross 0.60 eV above the valence-band top and 0.14 eV below the conduction-band bottom, so the donor level is at least that deep. The charge of −1 may not be stable at all, since the state at a charge of 0 may lie lower.", "At a charge of +1, it has 1 Sn at 1.97 Å, where Se had 1 Sn at 2.52 Å and 3 Ag at 2.63 Å (of which 3 Ag are now 3.70 to 4.31 Å away), and lies 1.1 Å off the site, and 3 Ag atoms have moved 0.9 to 1.0 Å away from the defect's site. At a charge of −1, it has 1 Sn at 2.12 Å and 2 Ag at 2.54 to 2.72 Å, where Se had 1 Sn at 2.52 Å and 3 Ag at 2.63 Å (of which 1 Ag is now 4.65 Å away), and lies 1.5 Å off the site, and one Sn atom has moved 1.0 Å towards the defect's site.", "Formation energy, not settled: 1.09 eV with the Fermi level in mid-gap (0.72 eV at the valence-band top and 1.17 eV at the conduction-band bottom), under the conditions of growth that favour the defect most, with chemical potentials, counted from the elements at 0 K, of −3.36 eV for F and −0.35 eV for Se, in equilibrium with solid Ag₂Te from the Materials Project, solid SnSe₂ from the Materials Project, solid Sn₃F₈ from the Materials Project, solid AgSnSe₂ from the Materials Project and solid AgSnTe₂ (structure by analogy). These energies put the crystal 61 meV per atom above its competing phases of other formulas, so it is taken as level with them, which narrows the chemical potentials' range or fixes them.", "These further numbers aren't settled. A state at a charge of 0 isn't counted, since the whole cell rearranged. If it is counted, then by r²SCAN+rVV10's own states, at +1, 0 and −1, (+1/0) lies 0.20 eV inside the conduction band, and the uncounted state at a charge of 0 misses being stable by 0.34 eV."], "on_the_method": {"known_error": "Twenty donors' levels were 0.15 eV from measured ones on average, but the seven deeper than 0.1 eV were 0.4 off and the worst 1.4; formation energies were 0.5 eV off for Schottky and Frenkel pairs, nearly all in halides, and a like calculation of neutral oxygen vacancies was 0.8 eV off."}}, "run_times": {"this_property": ["Our DFT code, r²SCAN single point, 2 runs (12 atoms): 8 s (36 k-points) and 26 s (5×5×5 k-mesh) on 4 vCPUs.", "Our DFT code, r²SCAN single point with band energies, 3 runs (12 atoms, 72 k-points): from 17 s (bands at 4 k-points) to 1.8 min (bands at 76 k-points) on 4 vCPUs (Intel Xeon), summing to 2.4 min.", "Our DFT code, HSE06 single point with band energies, 2 runs (12 atoms, 60 k-points): 3.6 min (bands at 2 k-points) and 4.6 min (bands at 5 k-points) on 16 vCPUs (AMD EPYC).", "Our DFT code, HSE06 single point (12 atoms, 60 k-points): 3.1 min on 16 vCPUs (AMD EPYC).", "Our DFT code, r²SCAN single point with band energies (12 atoms, 64 k-points, bands at 4 k-points): 22 s on 4 vCPUs (AMD EPYC).", "Our DFT code, r²SCAN DFPT permittivity and Born charges with their ground state (12 atoms, 3×3×3 k-mesh): 4.0 min on 16 vCPUs (AMD EPYC).", "Our DFT code, r²SCAN DFPT Γ-point phonons with their ground state (12 atoms, 3×3×3 k-mesh): 17 min on 16 vCPUs (AMD EPYC).", "pydefect, finite-size charge corrections, 20 runs: 2 to 4 s each on 4 vCPUs (AMD EPYC), summing to 56 s.", "Its runs, timed or not, include those on the perfect crystal, and any on an element, but not those behind its hull of competing phases."]}}